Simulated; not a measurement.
{"formula": "SnTe", "space_group": "Pnma", "property": "point defect", "of": {"defect": "Li on Sn's site"}, "method": {"name": "DD-RSH-CAM supercell at one k-point, with the atoms held where r²SCAN+rVV10 left them after a search in PBEsol, and corrected for its size", "program": "VASP 6.6.1, with our DFT code for the band gap and the permittivities, and pydefect 0.10.1 for the correction", "known_error": "Four deep acceptors' levels were 0.4 to 1.2 eV deeper than measured."}, "notes": ["Charges from +1 to −1 were calculated, in a supercell of 48 atoms whose images lie 9.5 Å apart. There, at one mean-value k-point, away from Γ, VASP relaxed ten defect structures with PBEsol, and then, with r²SCAN+rVV10, the best at each charge that the defect held. A relaxation stops, often at its first step in the second functional, once it is predicted to gain under 4 meV more in the first or 8 meV in the second, and that gain is counted. One that runs out of steps may have up to 50 meV left. The size correction (after Kumagai and Oba) uses a static permittivity of 26 to 54 by axis.", "Only the nearest neighbours are listed, so longer bonds may be left out.", "A shallow level's depth isn't the hybrid's own, since the model takes its mass and permittivity from the study in r²SCAN."], "caution": "Some of these results are doubtful; see the notes after them.", "values": {"host_band_gap_eV": 0.35, "stable_charges": [0, -1], "transition_levels": [{"charges": "0/-1", "above_valence_band_eV": 0.0, "below_conduction_band_eV": 0.35, "kind": "shallow acceptor"}]}, "structure": {"cell": {"a": 12.256, "b": 4.429, "c": 4.748}, "sites": [["Sn", "4c", 0.12, 0.25, 0.0922], ["Te", "4c", 0.358, 0.25, 0.0112]], "relaxed_in": "r²SCAN+rVV10", "starting_structure": "a calculated one from the Open Quantum Materials Database"}, "ground_state": {"method": "r²SCAN+rVV10", "program": "our DFT code", "energy_above_hull_meV_per_atom": 13, "magnetic_order": "none"}, "notes_on_the_results": {"notes": ["VASP then ran DD-RSH-CAM on two of the defect's structures and on the perfect cell, with the atoms held. Those are the states that were stable in r²SCAN or might become so, and the hybrid hasn't tested any other charge. The valence-band top is the perfect cell's highest level, moved by r²SCAN's step from its k-point to the true top, and the gap of 0.4 eV is DD-RSH-CAM's by our DFT code. These values leave out spin–orbit coupling, which narrows the ground state's gap by 0.08 eV. DD-RSH-CAM's share of exact exchange falls from 100% at short range to 5% at long range, which is the inverse of the crystal's electronic permittivity, and is half way between at 0.4 Å.", "As the Fermi level rises through the gap, the defect's charge goes from 0 to −1. (0/−1) is shallow: no deeper state of its hole was found, and a hydrogen-like model with a calculated band mass of 0.25 free-electron masses binds it by under 0.01 eV. No positive state was found to be stable in the gap.", "Counting from the valence-band top, the study from r²SCAN+rVV10's energies, in HSE06's gap of 0.5 eV, has (0/−1) shallow, under 0.01 eV from the valence-band top by a hydrogen-like model.", "At a charge of −1, it has 4 Te at 2.73 to 3.66 Å, where Sn had 5 Te at 2.94 to 3.55 Å (of which 1 Te is now 3.79 Å away), and lies 0.4 Å off the site.", "In DD-RSH-CAM some of the charge is in a band at a charge of 0, so that state is left out.", "These further numbers aren't settled. A state at a charge of 0 isn't counted, since some of the charge is in a band. If it is counted, then by DD-RSH-CAM's own states, at 0 and −1, (0/−1) lies 0.21 eV inside the valence band. The energy of so spread a hole depends on the cell. At its one k-point, the perfect crystal's highest filled level lies 0.37 eV below the valence-band top, and the hole gains up to 0.09 eV by exchange with itself.", "The remaining notes are on the crystal's structure and ground state.", "The crystal lies 13 meV per atom above another structure of this formula, a measured one (COD 4031692) in space group Fm-3m.", "In r²SCAN+rVV10, a gap as narrow as this crystal's is often half the real one, or less."]}, "run_times": {"this_property": ["Our DFT code, r²SCAN DFPT permittivity and Born charges with their ground state (8 atoms, 168 k-points, further k-points of its own for the field's response): 66 s on 16 vCPUs (AMD EPYC).", "Our DFT code, RPA@r²SCAN dielectric matrix at one q-point with its ground state (8 atoms, 4 k-points, 1,075 empty bands, 150 eV screening cutoff): 25 s on 16 vCPUs (AMD EPYC).", "Our DFT code, DD-RSH-CAM single point (8 atoms, 72 k-points): 2.4 min on 16 vCPUs (AMD EPYC).", "Our DFT code, DD-RSH-CAM's screened stand-in single point with band energies, 3 runs (8 atoms, 72 k-points): from 3.5 min (bands at 8 k-points) to 4.2 min (bands at 10 k-points) on 16 vCPUs (AMD EPYC), summing to 11 min.", "Our DFT code, r²SCAN single point, 2 runs (8 atoms): 8 s (40 k-points) and 15 s (168 k-points) on 4 vCPUs (AMD EPYC).", "Our DFT code, r²SCAN single point with band energies (8 atoms, 100 k-points, bands at 121 k-points): 8 s on 16 vCPUs (AMD EPYC).", "Our DFT code, r²SCAN single point with band energies, 4 runs (8 atoms): from 10 s (72 k-points, bands at 4 k-points) to 14 s (100 k-points, bands at 10 k-points) on 4 vCPUs, summing to 48 s.", "Our DFT code, HSE06 single point with band energies (8 atoms, 72 k-points, bands at 8 k-points): 3.0 min on 16 vCPUs (AMD EPYC).", "Our DFT code, r²SCAN DFPT Γ-point phonons, permittivity and Born charges with their ground state (8 atoms, 168 k-points, further k-points of its own for the field's response): 1.7 min on 16 vCPUs (AMD EPYC).", "pydefect, finite-size charge corrections, 10 runs: 2 to 4 s each on 4 vCPUs, summing to 26 s.", "Its runs, timed or not, include those on the perfect crystal, and the semilocal search for the defect's structures."]}}